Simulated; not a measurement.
{"formula": "Pt2ZrIn", "space_group": "Fm-3m", "property": "phonon-limited electrical resistivity", "method": {"name": "An attempt at harmonic phonons and their coupling to the electrons by linear response in PBEsol, with spin–orbit coupling", "program": "dft", "known_error": "In our tests on 16 heavy metals it gave 0.6 to 1.3 times the measured resistivities, and typically 0.85 times."}, "notes": ["The second relaxation has no spin–orbit coupling.", "It's in PBEsol since we don't run r²SCAN's linear response with spin–orbit coupling."], "values": {"resistivity_300K_microohm_cm": null}, "structure": {"cell": {"a": 6.614}, "sites": [["Pt", "8c", 0.25, 0.25, 0.25], ["Zr", "4a", 0, 0, 0], ["In", "4b", 0.5, 0.5, 0.5]], "relaxed_in": "r²SCAN", "starting_structure": "a calculated one from the Materials Project"}, "ground_state": {"method": "r²SCAN", "program": "dft", "energy_above_hull_meV_per_atom": 58, "magnetic_order": "none"}, "notes_on_the_results": {"notes": ["No value is given. In PBEsol it has an imaginary harmonic phonon, of 6.2i meV at q = (0.67, 0.67, 0) in the reciprocal axes of the cell that is given. The crystal may distort, or be held by its atoms' own motion, or the functional may be wrong. In that phonon, Pt has 68% of the atoms' mean square displacement, In 17% and Zr 15%. Of the mean square motion between Pt and its nearest neighbours (In and Zr), 3% is along the bonds and the rest across them. For the linear response, the crystal was first relaxed again in PBEsol, where its volume is 1.9% smaller."]}, "run_times": {"this_property": ["PBEsol single point (4 atoms, 5×5×5 k-mesh): 3 s on 4 vCPUs (Intel Xeon).", "PBEsol relaxation, 2 runs (4 atoms, 4 steps): 5 s (8×8×8 k-mesh) and 22 s (14×14×14 k-mesh) on 4 vCPUs.", "PBEsol+SOC DFPT electron–phonon coupling with its ground state, Boltzmann resistivity and Eliashberg equations, stopped early after an imaginary phonon (4 atoms, 9×9×9 k-mesh, 3×3×3 q-mesh): 2.6 min on 60 vCPUs (Intel Xeon).", "Together these used 2.6 vCPU-hours."]}}